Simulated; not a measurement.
{"property": "XPS core-level shifts at a defect", "host": "α-quartz SiO₂", "formula": "SiO2", "space_group": "P3_221", "defect": "Nb on a site of Si", "symbol": "Nb_Si(+1)", "charge": 1, "series": ["Core-level shifts of the host's atoms around a guest on a site of Si in α-quartz SiO₂"], "method": "Every value is calculated by DFT, and not measured, in the plane-wave PAW program VASP 6.6.1. The cell has 144 sites, on a lattice from r²SCAN in our DFT code, with one mean-value k-point, a cutoff of 410 eV and the PAW files Nb_sv, O and Si_GW. The start is the lowest state of this charge in an earlier search of many sites, shapes and spins, in r²SCAN and HSE06. Its relaxation is in the meta-GGA r²SCAN, as a closed shell. That state's bonds, charges and core levels are used to choose at most three atoms, within 5.5 Å of the defect. On that structure, r²SCAN, the screened hybrid HSE06 and the GGA PBEsol give each one's binding energy as the difference of two total energies (ΔSCF), without and with a whole core hole. Its electron leaves the cell, the valence electrons relax, and the atoms and the other core electrons are held. The hole has no spin, and there is no spin–orbit coupling. Such an energy holds a constant of the PAW file, so only its shift is given, from a reference in the same supercell. Our own code aligns each cell with the perfect one by its far atoms' core levels, and takes out the potential of a charged defect's images, as Kumagai and Oba's point charges (Phys. Rev. B 89, 195205) in the crystal's calculated static permittivity. Bader charges are from critic2, with the smooth valence density summed in the whole density's basins, so they can differ from all-electron ones. The warm-ups start from neutral atoms' density, which in a charged cell draws a harmless warning from VASP's mixer (BRMIX).", "definitions": "A positive shift is to a higher binding energy. It's that between two peaks of one sample, with one Fermi level, in the limit of few defects. A defect that moves the Fermi level also moves all the peaks together, which isn't counted. A charged defect's own potential is counted, with no screening by free carriers or by a nearby defect of the other sign. The initial-state part is from the Kohn–Sham core level in the ground state, and the screening part is the rest, which is negative where the electrons screen the hole better than at the reference. The final state is the one that an SCF with a closed shell reached, and there are no satellites, widths or intensities. Few atoms lie beside a dilute defect, so a shift doesn't show that its peak could be seen. A small v is a vacancy.", "lab_check": "This method missed its lab check, whose mark was a mean miss of 25%. On 36 shifts of a host's atom with one or two known bonds changed, r²SCAN's mean miss was 0.63 eV, or 56% of the measured shifts' mean size (59% in HSE06 and 52% in PBEsol). Of the 34 that were measured at 0.3 eV or more, it gave 33 the right sign and 1 almost no shift, but it gave the smaller shift of Si–H in silicon the wrong sign. All are lines of O, C, Si, Ge or As, so no metal's line was checked, and none was measured at a lone defect in a bulk crystal. They are of the same bond at a surface, at an interface or in a film, where its strain, screening and charge differ. Our shift was too large in 13 of the 14 where our defect was charged (mostly O–H), and too small in 15 of the 22 where it was neutral. On 6 shifts between two forms of a guest, mostly in heavily doped or implanted samples, r²SCAN's mean miss was 2.55 eV (89%), with every sign right. Most of that miss is from two shifts in SiO₂ between forms of opposite charge, which it made about 2.5 times too large.", "known_error": "In our tests in r²SCAN, a cell about twice as large moved 35 shifts at 16 charged defects by a mean 0.02 eV (1.5% of their mean size) and at most 0.08, and 12 shifts at 6 neutral ones by a mean 0.04 eV (6%) and at most 0.15, at a deep defect in silicon. A cutoff of 600 eV with harder PAW files for the light elements moved 20 shifts by a mean 0.01 eV (0.7%). Like atoms' core levels in the perfect cells differ by up to 0.04 eV, and mostly by under 0.01, so a shift of under 0.1 eV means little. Searching 47 defects again, with three times the random moves, found a state that was over 0.1 eV lower at 5 of their 154 stable charges (3%), all in oxides.", "notes": ["Nb's own line isn't given, as this defect is the reference for Nb's other forms in this crystal.", "In our tests on a few gas molecules, the frozen core of this PAW file for Si made Si 2p shifts about 10% larger than all-electron ΔSCF's in PySCF with bonds to F or Cl, and about 20% with bonds to O."], "lines": [{"line": "O 1s", "atom": "O4", "which": "the O whose bonds the defect changes most, or one of several such, which is on or near a site of its own, 1.8 Å from the nearest part of the defect", "neighbours_in_r²SCAN": "1 Si at 1.65 Å and 1 Nb at 1.83 Å", "Bader_charge_in_r²SCAN_e": -1.31, "against": "the line of O in the perfect crystal", "shift_eV": {"r²SCAN": 0.98, "HSE06": 1.04, "PBEsol": 0.97}, "agreement_between_methods": "The three methods agree on the sign. They span 0.07 eV, or 7% of their mean size.", "parts_in_r²SCAN_eV": {"initial_state": 1.91, "screening": -0.93}, "alignment_and_images_included_in_r²SCAN_eV": 0.78, "reference_sites_in_r²SCAN": [{"neighbours": "2 Si at 1.61 to 1.62 Å", "Bader_charge_e": -1.62}]}, {"line": "Si 2p", "atom": "Si6", "which": "of the Si at and around the defect, the one with the largest initial-state shift, which is on or near a site of its own, 3.3 Å from the nearest part of the defect", "neighbours_in_r²SCAN": "4 O at 1.60 to 1.66 Å", "Bader_charge_in_r²SCAN_e": 3.22, "against": "the line of Si in the perfect crystal", "shift_eV": {"r²SCAN": 0.88, "HSE06": 0.89, "PBEsol": 0.86}, "agreement_between_methods": "The three methods agree on the sign. They span 0.03 eV, or 3% of their mean size.", "parts_in_r²SCAN_eV": {"initial_state": 1.02, "screening": -0.14}, "alignment_and_images_included_in_r²SCAN_eV": 0.75, "reference_sites_in_r²SCAN": [{"neighbours": "4 O at 1.61 to 1.62 Å", "Bader_charge_e": 3.23}]}], "structure_in_r²SCAN": {"shape": "One Nb lies on a 4-fold site of Si, with 4 O at 1.83 Å.", "largest_force_eV_per_Å": 0.03, "triplet_above_the_closed_shell_at_this_structure_and_k_point_eV": 5.27, "nearest_and_most_shifted_atoms": {"columns": "atom, x, y and z (Å from the defect's middle), Bader charge (e), and initial-state shift (eV; O 1s and Si 2p) from its own site in the perfect crystal, or for one of the defect's own atoms from its reference", "rows": ["Nb1 0.000 0.000 0.000 +2.81 –", "O2 -0.663 -1.550 0.711 -1.31 +1.90", "O3 1.675 -0.206 -0.710 -1.31 +1.90", "O4 -1.122 0.608 -1.316 -1.31 +1.91", "O5 0.033 1.276 1.316 -1.31 +1.91", "Si6 2.608 0.430 -1.924 +3.22 +1.02", "Si7 -1.681 -2.044 1.924 +3.22 +1.02", "Si8 0.998 2.474 1.918 +3.23 +0.99", "Si9 -2.642 0.372 -1.918 +3.23 +1.00", "O10 2.454 -0.669 2.378 -1.62 +0.88", "O11 -0.648 -2.458 -2.379 -1.62 +0.88", "O12 1.920 1.790 -2.429 -1.61 +0.98", "O13 -2.518 -0.770 2.429 -1.61 +0.98", "O14 1.878 2.994 0.674 -1.61 +0.90", "O15 -3.533 -0.128 -0.674 -1.61 +0.91", "O16 1.351 -3.607 -1.142 -1.62 +0.66"]}, "primitive_cell_Å": ["4.9192 0.0000 0.0000", "-2.4596 4.2602 0.0000", "0.0000 0.0000 5.4160"], "supercell_matrix": [[-2, 1, 0], [-2, -3, 0], [2, 1, 2]], "nearest_image_Å": 13}, "run_times": ["r²SCAN relaxation in VASP, with core levels and a triplet's single point (144 atoms): 932 s on 16 vCPUs (AMD EPYC).", "r²SCAN relaxation of the perfect cell in VASP, with core levels and Bader charges (144 atoms): 271 s on 16 vCPUs (Intel Xeon).", "r²SCAN single point in VASP, and its Bader charges in critic2, 2 runs (144 atoms): 191 to 208 s each on 16 vCPUs (AMD EPYC).", "r²SCAN single points without a core hole and with each, in VASP, from a semilocal warm-up, 3 runs (144 atoms): 248 to 569 s each on 16 vCPUs (AMD EPYC, Intel Xeon).", "HSE06 single point without a core hole, in VASP, from a semilocal warm-up, 2 runs (144 atoms): 608 to 660 s each on 16 vCPUs (AMD EPYC).", "HSE06 single point with a core hole, in VASP, from a semilocal warm-up, 4 runs (144 atoms): 695 to 1,044 s each on 16 vCPUs (AMD EPYC).", "PBEsol single points without a core hole and with each, in VASP, from a semilocal warm-up, 3 runs (144 atoms): 152 to 378 s each on 16 vCPUs (AMD EPYC).", "PBEsol single point without a core hole, in VASP, from a semilocal warm-up (144 atoms): 74 s on 16 vCPUs (Intel Xeon)."]}